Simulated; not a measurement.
{"material": "amorphous SiO₂/largely crystalline HfO₂ with an oxide layer of 75% Mg and 25% Ca", "family": "dipole layers between amorphous silica and largely crystalline hafnia", "design": {"dopant": "Mg", "codopant": "Ca", "share": 25}, "added_cations_1e14_per_cm2": {"Ca": 1.81, "Mg": 5.44}, "method": "Learned potentials made this structure. NEP89 quenched the two films, and PET-MAD relaxed them, and then, with every mass set to 25 u, melted the middle of the stack at 5000 K, held it at 3200 K for 4.5 ps, cooled it to 1400 K in 9 ps and then to 100 K, and relaxed it. r²SCAN at 500 eV (PAW, Γ point, dipole correction) then relaxed it for up to 12 steps, towards 0.12 eV/Å. Atoms tagged 0 stayed where the potentials put them, and those tagged 2 moved as one body. The undoped stacks' and crystalline oxides' values were calculated beforehand in the DFT code, with the same PAW files. A threshold shift is the vacuum step of a blank, which is the same stack with a layer of HfO₂, less this stack's.", "check_against_measurements": "This method missed its check: for six elements, differences between mean shifts were 0.32 V off, where 0.25 was allowed and predicting no change gives 0.44. That supports a large change's direction, and not its size. The other quantities are unchecked. No measured shift was compared for Ca.", "limits": "There is no silicon channel, gate metal or fixed charge, and the layer was put at the interface by hand. The potentials have no explicit long-range electrostatics. PET-MAD's energies favour large dipoles more than r²SCAN's do, so it probably exaggerates differences between layers. The slab's free faces can set its gap. The melt's height is fixed by an assumed volume for each oxide, which the added thickness mostly repeats.", "note": "This is one small glass. Its step scatters from glass to glass by 0.6 to 1.2 V, depending on the layer, so only the mean of many is a prediction. A state's shares are as the DFT code divides it among the atoms, and another division would give other shares.", "zero_of_the_shifts": "The blank only adds HfO₂ to HfO₂, which should shift nothing, yet its vacuum step lies 0.26 ± 0.05 V from that of the stack with no layer, for an unknown cause. So the zero of these shifts is unsure by about that much, and those from the blank were mostly more negative than the measured ones.", "threshold_shift_of_all_cells_V": {"mean": -0.391, "standard_error": 0.074, "cells": 128, "mean_from_the_stack_with_no_layer": -0.126}, "r2SCAN": {"vacuum_step_hafnia_less_silica_eV": -0.138, "slab_gap_eV": 3.889, "highest_filled_state_shares": {"O": 0.94, "Si": 0.0, "Hf": 0.05, "Mg": 0.0, "Ca": 0.0}, "lowest_empty_state_shares": {"O": 0.61, "Si": 0.12, "Hf": 0.19, "Mg": 0.07, "Ca": 0.01}, "threshold_shift_V": -1.29, "largest_force_left_eV_per_angstrom": 0.085, "dopants": {"Ca": {"effective_coordination_number": 5.39, "oxygen_bond_angstrom": 2.365, "share_of_its_oxygens_on_Si": 0.92, "share_of_its_oxygens_on_Hf": 0.25}, "Mg": {"effective_coordination_number": 4.09, "oxygen_bond_angstrom": 2.009, "share_of_its_oxygens_on_Si": 0.75, "share_of_its_oxygens_on_Hf": 0.45}}, "Si_O_Si_bridges": 40, "oxygens_on_one_Si": 16, "O_O_bonds": 0}, "structure_from_the_learned_potentials": {"cell_angstrom": [10.5, 10.5, 28.0], "elements": "O Si Si Si O O O Si O O O Si Si O Si O Si Si Si O Si O O Si O O O Si Si O O O O O Si O O Si O O Si O O O O Si O O Si O O O O Si O Si O O O Si Si O O Si O O O O O O O O O O O O O O O Hf O O O Hf O O O Hf O O Hf O Hf O O O O Hf O O O Hf O O Hf O O Hf Hf Hf O O O Hf O Hf O O O O O Hf Hf Hf Hf O O O Hf Hf O O Hf O O O Hf Hf Hf O Hf O O O Mg Ca Mg Mg O O Mg Ca O O O O O O Mg Mg", "tags": "0011110000011011100100011010011000111010011111001101010011111000110111101221211111121212122121112112222112212112212122121212211112221222112122211111111111111111", "positions_angstrom": [[3.377, 3.662, 5.78], [4.443, 4.417, 6.763], [7.2, 6.574, 8.936], [3.411, 10.017, 12.158], [9.843, 8.439, 11.771], [1.873, 5.258, 12.58], [4.053, 10.207, 8.228], [3.452, 9.07, 7.225], [10.32, 10.194, 5.593], [0.429, 7.787, 6.876], [9.6, 4.135, 7.091], [5.536, 9.833, 14.319], [4.864, 0.153, 9.562], [0.727, 4.237, 5.136], [5.998, 5.11, 11.444], [4.614, 1.748, 9.686], [6.28, 6.964, 13.6], [1.226, 7.245, 8.225], [0.24, 4.218, 8.21], [4.227, 4.516, 14.723], [5.361, 7.169, 6.708], [0.87, 9.965, 8.048], [9.397, 2.346, 5.102], [8.613, 8.84, 12.783], [0.909, 1.199, 9.819], [4.699, 8.564, 6.321], [7.791, 1.675, 11.375], [9.644, 3.925, 5.504], [10.428, 0.563, 8.723], [0.641, 2.699, 12.025], [9.082, 0.117, 9.538], [4.219, 6.012, 6.641], [7.773, 5.666, 7.735], [6.551, 6.678, 5.716], [1.631, 1.894, 11.06], [4.846, 4.061, 10.954], [10.346, 3.845, 9.674], [0.819, 9.331, 6.548], [2.491, 0.849, 11.911], [2.749, 7.837, 8.063], [1.814, 3.294, 5.982], [8.488, 7.275, 9.689], [10.262, 1.418, 17.063], [4.513, 0.106, 13.26], [7.304, 4.59, 12.182], [2.994, 3.813, 15.489], [6.019, 4.172, 6.371], [0.948, 5.666, 8.321], [7.781, 0.296, 10.54], [6.479, 10.498, 9.582], [9.992, 1.498, 7.47], [9.413, 9.394, 14.077], [1.41, 1.772, 5.572], [4.102, 3.26, 9.761], [2.364, 9.515, 6.097], [7.235, 5.285, 6.226], [5.364, 8.225, 14.096], [2.556, 3.132, 10.355], [0.608, 7.75, 9.64], [0.406, 5.762, 13.069], [9.863, 7.348, 10.589], [4.112, 3.984, 8.288], [5.928, 7.349, 8.236], [10.37, 1.303, 5.888], [6.491, 5.667, 10.02], [9.932, 4.546, 13.562], [1.483, 3.366, 7.58], [7.703, 9.705, 11.752], [4.231, 9.779, 10.778], [10.221, 5.967, 11.437], [5.366, 6.33, 12.366], [8.346, 4.826, 5.109], [8.621, 9.261, 19.163], [3.353, 5.391, 21.08], [10.352, 0.14, 21.077], [8.88, 4.026, 18.618], [6.852, 7.918, 20.89], [6.434, 4.69, 17.917], [1.688, 10.12, 15.346], [3.481, 7.891, 18.761], [5.126, 6.89, 19.295], [1.514, 1.39, 19.184], [9.258, 1.59, 14.503], [10.353, 3.917, 22.466], [1.617, 9.099, 18.589], [8.601, 2.623, 22.837], [1.48, 3.836, 18.37], [1.602, 1.254, 21.36], [3.235, 0.987, 17.29], [5.102, 7.876, 22.846], [3.353, 3.916, 22.463], [7.249, 10.208, 17.05], [5.104, 1.253, 21.36], [10.246, 6.523, 17.328], [1.718, 6.636, 19.286], [6.642, 3.031, 14.312], [3.351, 2.665, 20.876], [8.851, 0.07, 15.811], [5.099, 1.785, 19.147], [1.606, 5.064, 22.897], [3.352, 0.138, 21.074], [8.602, 6.509, 21.377], [1.602, 2.623, 22.831], [7.256, 7.359, 17.124], [1.539, 5.698, 17.472], [8.603, 10.32, 22.894], [10.353, 5.393, 21.084], [6.916, 8.314, 18.772], [10.352, 9.173, 22.472], [1.28, 0.03, 17.245], [3.053, 6.944, 17.059], [5.102, 2.622, 22.832], [10.345, 2.668, 20.879], [8.264, 5.698, 17.47], [5.103, 5.062, 22.896], [10.152, 8.159, 18.735], [10.344, 7.92, 20.891], [8.6, 7.877, 22.852], [4.764, 10.286, 15.659], [6.851, 2.666, 20.877], [6.49, 5.853, 14.696], [8.602, 1.256, 21.362], [7.036, 3.005, 18.797], [5.105, 6.505, 21.374], [6.854, 3.915, 22.465], [2.582, 8.84, 12.825], [5.041, 9.354, 18.541], [10.093, 9.347, 16.902], [5.459, 0.483, 17.418], [3.353, 9.172, 22.469], [6.854, 5.392, 21.082], [1.604, 10.318, 22.891], [10.239, 2.568, 18.743], [5.101, 10.318, 22.892], [1.6, 7.877, 22.844], [8.604, 5.064, 22.898], [6.024, 4.037, 15.837], [3.146, 2.524, 18.633], [6.853, 9.171, 22.472], [3.774, 3.555, 16.95], [1.603, 6.506, 21.374], [6.853, 0.138, 21.077], [3.35, 7.916, 20.889], [8.562, 6.739, 19.305], [3.176, 0.775, 15.012], [9.017, 3.516, 11.336], [0.348, 2.747, 14.092], [0.901, 8.933, 13.974], [7.031, 10.387, 14.297], [7.731, 7.512, 13.114], [1.273, 4.556, 10.902], [3.116, 6.525, 14.008], [2.299, 2.499, 14.826], [6.428, 2.264, 17.001], [0.647, 7.023, 13.991], [8.524, 1.599, 19.258], [8.133, 4.475, 15.95], [1.787, 4.885, 15.616], [8.007, 4.61, 14.038], [7.546, 1.589, 13.437]]}, "structure_after_r2SCAN": {"cell_angstrom": [10.5, 10.5, 28.0], "elements": "O Si Si Si O O O Si O O O Si Si O Si O Si Si Si O Si O O Si O O O Si Si O O O O O Si O O Si O O Si O O O O Si O O Si O O O O Si O Si O O O Si Si O O Si O O O O O O O O O O O O O O O Hf O O O Hf O O O Hf O O Hf O Hf O O O O Hf O O O Hf O O Hf O O Hf Hf Hf O O O Hf O Hf O O O O O Hf Hf Hf Hf O O O Hf Hf O O Hf O O O Hf Hf Hf O Hf O O O Mg Ca Mg Mg O O Mg Ca O O O O O O Mg Mg", "tags": "0011110000011011100100011010011000111010011111001101010011111000110111101221211111121212122121112112222112212112212122121212211112221222112122211111111111111111", "positions_angstrom": [[3.377, 3.662, 5.78], [4.443, 4.417, 6.763], [7.197, 6.579, 8.927], [3.255, 10.083, 12.116], [9.72, 8.58, 11.704], [1.685, 5.464, 12.606], [4.053, 10.207, 8.228], [3.452, 9.07, 7.225], [10.32, 10.194, 5.593], [0.429, 7.787, 6.876], [9.6, 4.135, 7.091], [5.287, 9.911, 14.276], [4.788, 0.181, 9.573], [0.727, 4.237, 5.136], [5.948, 5.133, 11.406], [4.514, 1.769, 9.736], [6.146, 7.065, 13.508], [1.226, 7.245, 8.225], [0.24, 4.218, 8.21], [3.885, 4.808, 14.587], [5.361, 7.169, 6.708], [0.87, 9.965, 8.048], [9.397, 2.346, 5.102], [8.462, 8.968, 12.703], [0.874, 1.238, 9.807], [4.699, 8.564, 6.321], [7.636, 1.767, 11.189], [9.644, 3.925, 5.504], [10.428, 0.563, 8.723], [0.511, 2.796, 11.985], [9.044, 0.132, 9.496], [4.219, 6.012, 6.641], [7.773, 5.666, 7.735], [6.551, 6.678, 5.716], [1.524, 1.987, 11.054], [4.749, 4.152, 10.91], [10.313, 3.886, 9.67], [0.819, 9.331, 6.548], [2.345, 0.924, 11.912], [2.749, 7.837, 8.063], [1.814, 3.294, 5.982], [8.431, 7.396, 9.626], [9.851, 1.71, 16.819], [4.381, 0.198, 13.149], [7.146, 4.478, 12.208], [2.662, 4.034, 15.303], [6.019, 4.172, 6.371], [0.948, 5.666, 8.321], [7.697, 0.355, 10.43], [6.394, 10.522, 9.495], [9.992, 1.498, 7.47], [9.186, 9.652, 13.963], [1.41, 1.772, 5.572], [4.022, 3.29, 9.766], [2.364, 9.515, 6.097], [7.235, 5.285, 6.226], [5.18, 8.299, 14.013], [2.472, 3.206, 10.361], [0.567, 7.763, 9.623], [0.193, 5.898, 13.07], [9.781, 7.444, 10.558], [4.112, 3.984, 8.288], [5.928, 7.349, 8.236], [10.37, 1.303, 5.888], [6.613, 5.578, 10.003], [9.74, 4.654, 13.517], [1.483, 3.366, 7.58], [7.546, 9.809, 11.669], [4.088, 9.805, 10.749], [10.038, 6.064, 11.418], [5.37, 6.447, 12.19], [8.346, 4.826, 5.109], [8.206, 9.506, 18.977], [2.89, 5.654, 20.857], [9.889, 0.403, 20.854], [8.45, 4.33, 18.504], [6.389, 8.181, 20.666], [5.998, 4.943, 17.713], [1.321, 10.385, 15.19], [3.048, 8.131, 18.539], [4.637, 7.095, 19.062], [1.063, 1.65, 18.945], [8.832, 1.873, 14.269], [9.89, 4.18, 22.242], [1.185, 9.362, 18.408], [8.138, 2.886, 22.614], [1.065, 4.097, 18.148], [1.14, 1.517, 21.136], [2.841, 1.216, 17.09], [4.639, 8.139, 22.622], [2.89, 4.178, 22.239], [6.836, 10.426, 16.938], [4.641, 1.516, 21.136], [9.793, 6.772, 17.108], [1.285, 6.882, 19.045], [6.16, 3.061, 14.224], [2.888, 2.927, 20.653], [8.441, 0.356, 15.659], [4.647, 2.023, 18.965], [1.143, 5.326, 22.673], [2.89, 0.4, 20.85], [8.14, 6.772, 21.153], [1.139, 2.886, 22.607], [6.809, 7.613, 16.886], [1.076, 5.959, 17.252], [8.14, 10.583, 22.67], [9.89, 5.656, 20.861], [6.508, 8.576, 18.547], [9.889, 9.436, 22.249], [0.86, 0.301, 17.083], [2.57, 7.24, 16.768], [4.64, 2.885, 22.608], [9.882, 2.931, 20.655], [7.811, 5.941, 17.257], [4.64, 5.325, 22.672], [9.721, 8.413, 18.522], [9.881, 8.183, 20.667], [8.137, 8.14, 22.628], [4.405, 10.346, 15.554], [6.388, 2.929, 20.654], [6.32, 5.924, 14.582], [8.139, 1.519, 21.139], [6.62, 3.272, 18.616], [4.642, 6.768, 21.15], [6.391, 4.178, 22.241], [2.401, 8.938, 12.814], [4.598, 9.59, 18.407], [9.671, 9.633, 16.736], [5.037, 0.696, 17.289], [2.89, 9.434, 22.245], [6.392, 5.654, 20.858], [1.141, 10.581, 22.667], [9.794, 2.868, 18.525], [4.639, 10.581, 22.668], [1.137, 8.14, 22.62], [8.142, 5.327, 22.674], [5.62, 4.186, 15.686], [2.717, 2.769, 18.434], [6.39, 9.434, 22.248], [3.427, 3.75, 16.758], [1.14, 6.769, 21.15], [6.391, 0.401, 20.854], [2.887, 8.179, 20.665], [8.082, 6.998, 19.067], [2.872, 0.959, 14.917], [8.896, 3.587, 11.272], [0.074, 2.842, 14.017], [0.628, 9.125, 13.872], [6.758, 10.526, 14.241], [7.604, 7.647, 13.083], [1.183, 4.649, 10.959], [2.802, 6.84, 14.168], [2.038, 2.694, 14.639], [6.016, 2.459, 16.872], [0.339, 7.21, 13.947], [8.098, 1.865, 19.022], [7.805, 4.477, 15.926], [1.423, 5.06, 15.454], [7.818, 4.482, 14.044], [7.117, 1.724, 13.211]]}, "run_times": ["melt and quench of 2 cells with the learned potential PET-MAD, 64 runs (160 atoms): 2,763 to 6,867 s each on 4 vCPUs (AMD EPYC).", "r²SCAN relaxation, 128 runs (160 atoms): 96 to 1,149 s each on 16 vCPUs (AMD EPYC, Intel Xeon).", "HSE06 single point, 4 runs (160 atoms): 396 to 776 s each on 16 vCPUs (AMD EPYC, Intel Xeon)."]}